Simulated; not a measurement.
{"formula": "EuAg2Al3", "space_group": "P6/mmm", "property": "Bader charges", "method": {"name": "r²SCAN, with Bader's analysis of the density", "program": "our DFT code", "known_error": "In our tests on over 100 crystals, our DFT code's and VASP's mean charges of an element differed by 0.01 e in the median, and by about 0.3 e at most, in perchlorates, where our DFT code's match a calculation with all the electrons."}, "notes": ["A Bader charge is not an oxidation state: in a salt it's usually smaller, and in an alloy it also counts how the atoms share the space.", "Our own script averages the atoms' charges, and gives any maximum of the density on a bond between two like atoms of a non-metal or metalloid to those atoms.", "Electrons between the atoms, as in an electride, count as an atom's unless the density has a maximum there.", "The remaining notes are on the crystal's structure and ground state.", "r²SCAN puts Eu's filled 4f levels too high, which narrows the gap of a compound of divalent Eu or closes it, and its volume can be 5% too small.", "r²SCAN can choose the wrong magnetic order in a metal."], "values": {"mean_charges_e": {"Eu": 1.32, "Ag": -1.36, "Al": 0.47}, "mean_basin_volumes_Å3": {"Eu": 20.2, "Ag": 24.0, "Al": 16.4}}, "structure": {"cell": {"a": 5.565, "c": 4.38}, "sites": [["Eu", "1a", 0, 0, 0], ["Ag", "2c", "1/3", "2/3", 0], ["Al", "3g", 0.5, 0, 0.5]], "relaxed_in": "r²SCAN", "starting_structure": "a calculated one from the Materials Project"}, "ground_state": {"method": "r²SCAN", "program": "our DFT code", "energy_above_hull_meV_per_atom": 0, "magnetic_order": "antiferromagnetic"}, "run_times": {"this_property": ["Our DFT code, r²SCAN single point with Bader charges (12 atoms, 486 k-points, spin-polarised): 15 s on 16 vCPUs (Intel Xeon)."]}}